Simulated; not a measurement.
{"formula": "Cu2ZnSnSe2S2", "space_group": "Fmm2", "property": "shifts of the vibrations at Γ with pressure", "method": {"name": "harmonic modes at Γ, from force constants by perturbation theory in r²SCAN, in cells with 1% less and more volume, with the shape and atoms relaxed", "program": "The DFT code, with our own scripts for the modes and their slopes", "known_error": "In our tests on 14 insulators without moments, half of 62 measured slopes, all under 10 cm⁻¹ per GPa, were met within 0.4, and nine in ten within 1.1."}, "notes": ["A Grüneisen parameter is −d ln ν/d ln V, and a slope is that times the frequency over the bulk modulus, both at zero pressure and 0 K.", "In our tests, two codes' Grüneisen parameters differed by up to 0.15 for lines above 170 cm⁻¹, and mostly by up to 0.4 for those from 90 to 150, and none under 90 was compared. For a line near 90 cm⁻¹ that pressure softens fast, they were −5.9 and −4.4.", "Polar modes are taken at their transverse frequencies.", "The values leave out spin–orbit coupling.", "The remaining notes are on the crystal's structure and ground state.", "r²SCAN puts Cu's and Ag's filled d levels too high, so such a compound's gap is typically 0.6 to 1.1 eV too narrow, and can close."], "structure": {"cell": {"a": 7.794, "b": 7.877, "c": 11.151}, "sites": [["Cu", "8b", 0.25, 0.25, 0], ["Zn", "4a", 0, 0, 0.2283], ["Sn", "4a", 0, 0, 0.7349], ["Se", "8c", 0, 0.2388, 0.3705], ["S", "8d", 0.2447, 0, 0.1036]], "relaxed_in": "r²SCAN", "starting_structure": "a calculated one from the Materials Project"}, "values": {"highest_mode_slope_cm-1_per_GPa": 6.7, "highest_mode_gruneisen_parameter": 1.49, "least_gruneisen_parameter_of_modes_from_50_cm-1": -1.4, "modes": [{"frequency_cm-1": 63, "symmetry": "B1", "allowed_in": "Raman and infrared", "gruneisen_parameter": -1.4, "slope_cm-1_per_GPa": -1.3, "kinetic_energy_and_motion": "Cu 32%, Sn 26%, Zn 19%"}, {"frequency_cm-1": 70, "symmetry": "B2", "allowed_in": "Raman and infrared", "gruneisen_parameter": -1.0, "slope_cm-1_per_GPa": -1.0, "kinetic_energy_and_motion": "Cu 52%"}, {"frequency_cm-1": 73, "symmetry": "A2", "allowed_in": "Raman", "gruneisen_parameter": 0.3, "slope_cm-1_per_GPa": 0.3, "kinetic_energy_and_motion": "Cu 81%, Se 16%"}, {"frequency_cm-1": 86, "symmetry": "A1", "allowed_in": "Raman and infrared", "gruneisen_parameter": 0.0, "slope_cm-1_per_GPa": -0.1, "kinetic_energy_and_motion": "Zn 38%, Sn 37%, Se 20%"}, {"frequency_cm-1": 87, "symmetry": "B2", "allowed_in": "Raman and infrared", "gruneisen_parameter": -0.2, "slope_cm-1_per_GPa": -0.3, "kinetic_energy_and_motion": "Cu 43%, Se 30%, Sn 16%"}, {"frequency_cm-1": 102, "symmetry": "B1", "allowed_in": "Raman and infrared", "gruneisen_parameter": 0.6, "slope_cm-1_per_GPa": 0.9, "kinetic_energy_and_motion": "Cu 49%, Zn 21%, Sn 16%"}, {"frequency_cm-1": 146, "symmetry": "A1", "allowed_in": "Raman and infrared", "gruneisen_parameter": 2.4, "slope_cm-1_per_GPa": 4.9, "kinetic_energy_and_motion": "Cu 75%"}, {"frequency_cm-1": 147, "symmetry": "B2", "allowed_in": "Raman and infrared", "gruneisen_parameter": 1.9, "slope_cm-1_per_GPa": 4.1, "kinetic_energy_and_motion": "Cu 53%, Zn 26%"}, {"frequency_cm-1": 158, "symmetry": "B1", "allowed_in": "Raman and infrared", "gruneisen_parameter": 1.9, "slope_cm-1_per_GPa": 4.3, "kinetic_energy_and_motion": "Cu 47%, Zn 30%, Sn 19%"}, {"frequency_cm-1": 170, "symmetry": "B1", "allowed_in": "Raman and infrared", "gruneisen_parameter": 2.65, "slope_cm-1_per_GPa": 6.4, "kinetic_energy_and_motion": "Se 51%, Cu 45%"}, {"frequency_cm-1": 184, "symmetry": "A2", "allowed_in": "Raman", "gruneisen_parameter": 1.99, "slope_cm-1_per_GPa": 5.2, "kinetic_energy_and_motion": "Se 84%"}, {"frequency_cm-1": 193, "symmetry": "B2", "allowed_in": "Raman and infrared", "gruneisen_parameter": 2.1, "slope_cm-1_per_GPa": 5.8, "kinetic_energy_and_motion": "Se 57%, Zn 36%"}, {"frequency_cm-1": 205, "symmetry": "A1", "allowed_in": "Raman and infrared", "gruneisen_parameter": 1.52, "slope_cm-1_per_GPa": 4.5, "kinetic_energy_and_motion": "Se 74%, Zn 20%"}, {"frequency_cm-1": 217, "symmetry": "A1", "allowed_in": "Raman and infrared", "gruneisen_parameter": 1.29, "slope_cm-1_per_GPa": 4.0, "kinetic_energy_and_motion": "Se 62%, Sn 22%"}, {"frequency_cm-1": 227, "symmetry": "B2", "allowed_in": "Raman and infrared", "gruneisen_parameter": 1.37, "slope_cm-1_per_GPa": 4.4, "kinetic_energy_and_motion": "Se 53%, Sn 41%"}, {"frequency_cm-1": 258, "symmetry": "B2", "allowed_in": "Raman and infrared", "gruneisen_parameter": 2.57, "slope_cm-1_per_GPa": 9.5, "kinetic_energy_and_motion": "S 72%, Cu 21%; stretches Cu–S"}, {"frequency_cm-1": 272, "symmetry": "B1", "allowed_in": "Raman and infrared", "gruneisen_parameter": 2.18, "slope_cm-1_per_GPa": 8.4, "kinetic_energy_and_motion": "S 80%; stretches Zn–S"}, {"frequency_cm-1": 286, "symmetry": "A1", "allowed_in": "Raman and infrared", "gruneisen_parameter": 1.65, "slope_cm-1_per_GPa": 6.7, "kinetic_energy_and_motion": "S 83%; stretches Zn–S"}, {"frequency_cm-1": 294, "symmetry": "A2", "allowed_in": "Raman", "gruneisen_parameter": 1.84, "slope_cm-1_per_GPa": 7.7, "kinetic_energy_and_motion": "S 94%; stretches Cu–S"}, {"frequency_cm-1": 310, "symmetry": "B1", "allowed_in": "Raman and infrared", "gruneisen_parameter": 1.47, "slope_cm-1_per_GPa": 6.5, "kinetic_energy_and_motion": "S 83%, Sn 15%"}, {"frequency_cm-1": 316, "symmetry": "A1", "allowed_in": "Raman and infrared", "gruneisen_parameter": 1.49, "slope_cm-1_per_GPa": 6.7, "kinetic_energy_and_motion": "S 87%"}], "bulk_modulus_GPa": 70, "percent_change_of_axes_for_1_percent_of_volume": {"a": 0.36, "b": 0.31, "c": 0.33}}, "ground_state": {"method": "r²SCAN", "program": "dft", "energy_above_hull_meV_per_atom": 21, "magnetic_order": "none"}, "notes_on_the_results": {"notes": ["A separate calculation of its harmonic spectrum, by frozen waves, found no imaginary mode at its own wavevectors."]}, "run_times": {"this_property": ["r²SCAN relaxation in a fixed cell, 6 runs (8 atoms, 245 k-points): from 8 s (1 step) to 22 s (6 steps) on 16 vCPUs (AMD EPYC), summing to 95 s.", "r²SCAN DFPT Γ-point phonons with their ground state, 3 runs (8 atoms, 245 k-points): 33 to 45 s each on 16 vCPUs (AMD EPYC), summing to 2.0 min.", "Together these used 57 vCPU-minutes."]}}